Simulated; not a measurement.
{"formula": "NiAuS2", "space_group": "R-3m", "property": "electric field gradients and quadrupole couplings", "method": {"name": "r²SCAN", "program": "our DFT code", "known_error": "These runs use our DFT code's usual PAW data, as the ground state did."}, "notes": ["The gradients are for atoms at rest. Vzz is the tensor's principal value of largest size. A coupling is the size of eQVzz/h, for the isotope's tabulated quadrupole moment Q (Stone, IAEA, INDC(NDS)-0833, 2021).", "Spin–orbit coupling is left out, which can move the gradients at and beside Au. In our tests it moved some heavy elements' by next to nothing, and Bi's in Bi₂Se₃ by over half.", "The gradients are those of the magnetic state, whose order, uneven filling of the orbitals or slight distortion can give a site a gradient or an asymmetry that the structure's symmetry forbids. Where it makes a site's atoms differ, the largest is given. An NQR line leaves out the hyperfine field of that order, which would split it.", "The remaining notes are on the crystal's structure and ground state.", "Without a U, r²SCAN can turn an insulating sulfide or selenide with moments into a metal, as r²SCAN did GaV₄S₈ in our tests, though most such metals had no gap in HSE06 either.", "r²SCAN can give a metal moments that are too large, or that the real one lacks, and can choose the wrong order."], "caution": "Some of these results are doubtful; see the notes after them.", "values": {"sites": {"Ni": {"Vzz_1e21_V_per_m2": 2.22, "asymmetry": 0.0, "isotope": "61Ni", "quadrupole_coupling_size_MHz": 8.68, "highest_NQR_line_MHz": 4.34}, "Au": {"Vzz_1e21_V_per_m2": -45.3, "asymmetry": 0.0, "Vzz_axis": "along c (towards a neighbouring S)", "isotope": "197Au", "quadrupole_coupling_size_MHz": 600, "highest_NQR_line_MHz": 300}, "S": {"Vzz_1e21_V_per_m2": 1.58, "asymmetry": 0.0, "isotope": "33S", "quadrupole_coupling_size_MHz": 2.65, "highest_NQR_line_MHz": 1.33}}}, "structure": {"cell": {"a": 3.41, "c": 20.977}, "sites": [["Ni", "3a", 0, 0, 0], ["Au", "3b", 0, 0, 0.5], ["S", "6c", 0, 0, 0.3904]], "relaxed_in": "r²SCAN", "starting_structure": "a calculated one from the Alexandria database"}, "ground_state": {"method": "r²SCAN", "program": "our DFT code", "energy_above_hull_meV_per_atom": 0, "magnetic_order": "antiferromagnetic"}, "notes_on_the_results": {"notes": ["By Löwdin's projections in our DFT code, Au's d orbitals hold 9.64 electrons, and dxy + dx²−y² − (dxz + dyz)/2 − dz² is +0.26, with z along the axis of Vzz. These counts move charge from anions to cations, so they compare only between sites with like neighbours, and to about 0.03 electron. A positive imbalance makes Vzz more positive, but uneven p orbitals, which aren't counted, often outweigh it.", "The gradient at Au is less sure than the known error says. Those of linear gold(I) were 11 to 38% too small, and those of square-planar gold(III) up to 1.9 mm/s off, most of all where the measured one is near zero.", "The gradient at Ni is less sure than the known error says. In our repeats of gradients over 0.3 × 10²¹ V/m² that passed our other checks, our DFT code's and VASP's sizes differed by over a quarter at 17 of 48 sites of Ni, against 4% of the sites of most other elements.", "At Ni and S, a coarser mesh of k-points may change the gradient by up to a quarter, or by 0.04 × 10²¹ V/m² where it is small.", "The remaining notes are on the crystal's structure and ground state.", "The Ni ions lie on a symmetry axis and, by a rough count from the net moment, may have their d level partly filled, and no run started from a Jahn–Teller distortion that alternates from ion to ion. So r²SCAN could have missed a gap that needs such a distortion, or an order of the orbitals or charges."]}, "run_times": {"this_property": ["Our DFT code, r²SCAN single point with electric field gradients (8 atoms, 3,125 k-points, spin-polarised): 64 s on 16 vCPUs (Intel Xeon).", "Our DFT code, r²SCAN single point with electric field gradients on a coarser k-mesh as a check (8 atoms, 1,600 k-points, spin-polarised): 3.4 min on 4 vCPUs (Intel Xeon).", "Our DFT code, r²SCAN single point (8 atoms, 1,600 k-points, spin-polarised): 40 s on 16 vCPUs (AMD EPYC).", "Together these used 41 vCPU-minutes."]}}